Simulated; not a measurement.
{"what": "Modifying a surface, as before an etch: O replaced by 2 F, on bare monoclinic ZrO₂(-111)", "coverage": "9 exchanges in the cell, which is 6.8 per nm², or 3 for each (1×1) cell of the unreconstructed face", "series": "The coverage changes, through 1, 2, 4, 7, 9 and 14 in the cell.", "method": "Plane-wave PAW DFT in our DFT code, with a smooth cutoff centred on 570 eV, a Γ-centred 2×2 mesh, a dipole correction, and Gaussian smearing of 0.02 eV, extrapolated to zero. Slabs and gases were relaxed in r²SCAN+rVV10. RPBE, rev-vdW-DF2 and HSE06 are single points on the r²SCAN+rVV10 structures and lattice, and of those only rev-vdW-DF2 has dispersion. The cell keeps the untreated lattice, so a modified layer can be strained. Energies have no zero-point, thermal or spin–orbit terms, and none is a barrier. Each slab's energy had a search for lower electronic states, spin-polarised ones included (a lighter one in HSE06). Each gas is the lowest of a few shapes, in each functional's own lowest spin, which needn't be the measured ground state.", "starting_surface": "Zr₃₆O₇₂, over 133.1 Å². The slab was cut from the bulk crystal, with 3 trilayers, of which the lowest is held. Its back is bare and relaxed.", "search": "Basin hopping with short anneals, on the learned potentials PET-MAD-XS and PET-MAD-S (1.6), which have no spin, tried 29,655 structures, with the added atoms on the surface, in its bonds and beneath it. From the lowest, 200 more were tried on another learned potential. The lowest structures on like materials and with other added elements were also tried here, first on a learned potential. The surface's own atoms could move, but none was added or lost beyond the exchange, which fixes only the net composition. A structure didn't count if a molecule had come off, if two like added atoms had bonded, if one lay among the held atoms, or if it stood over 6 Å above the starting top. DFT calculated 18 of them and relaxed 16, with PET-MAD-S choosing the optimiser's steps. The lowest in this cell needn't be the real surface's form, nor one that it can reach.", "known_errors": "This surface's values haven't been checked against measurements. On elemental metals, r²SCAN+rVV10 overbound 14 measured adatoms by a mean 12% of their bonds (0.41 eV), and RPBE erred by 5%. Against nine measured enthalpies of reactions among main-group gases, the bare electronic energies were off by a mean 2% (0.16 eV) in r²SCAN+rVV10, 8% in RPBE, 5% in rev-vdW-DF2 and 2% in HSE06. Against four of tungsten's fluorides, which also lack spin–orbit coupling, r²SCAN+rVV10 overbound by a mean 7% (0.9 eV). Removal energies haven't been checked against measurements, and aren't etch rates. They can jump by several eV between coverages, with how well the hole heals. Of about 1,600 whose remaining atoms another calculation also reached, a fifth were over 10% lower with the rest in its lowest known form. RPBE's removal energies can be far below the others'. In one test each on Si, TiN and HfO₂, relaxing the slabs in RPBE at its own volume raised them by 1, 5 and 19% (up to 0.65 eV), which closed under a fifth of that difference. A second search, twice as hard and from another seed, ended over 0.05 eV a cell above or below the first in 3 of 78 plain overlayers, and in 33 of 76 rebuilt layers. Those 33 differed by a median 3% of the mean reaction energy (0.04 eV), and four by over 10%. On the same structures and one k-point, VASP differed from our DFT code by a mean 0.7% in both 173 reaction energies (0.01 eV) and 100 removal energies (0.03 eV). Lower structures can still have been missed. A rebuilt layer's shift of levels depends on the structure that its search ended in, which all the methods share. In 76 such layers a second search moved it by a mean 22% (0.24 eV) in r²SCAN+rVV10, and by up to 2 eV, with a change of sign. It moved 78 plain overlayers' shifts by a mean 4%, and seven of those by 0.05 to 0.5 eV.", "lowest_structure_in_r²SCAN+rVV10": "Back bonds broken in the cell, besides those of the atoms that were exchanged: 0. Added atoms that lie beneath a neighbour: 5.", "reaction_energies_eV (negative is downhill)": [{"reaction": "O(surface) + 2 HF(g) → 2 F(surface) + H₂O(g)", "mean_from_the_starting_surface": {"r²SCAN+rVV10": -1.93, "RPBE": -1.32, "rev-vdW-DF2": -1.66, "HSE06": -1.63}, "methods_on_its_sign": "they agree", "mean_from_7_to_9_in_the_cell": {"r²SCAN+rVV10": -1.46, "RPBE": -0.79, "rev-vdW-DF2": -1.18, "HSE06": -1.07}}, {"reaction": "O(surface) + F₂(g) → 2 F(surface) + 1/2 O₂(g)", "mean_from_the_starting_surface": {"r²SCAN+rVV10": -5.07, "RPBE": -4.36, "rev-vdW-DF2": -4.66, "HSE06": -4.83}, "methods_on_its_sign": "they agree"}], "taking_off_an_atom": {"about": "The energy to take one atom of the surface into the gas, alone or with ligands from within 5 Å. PET-MAD-S ranked up to 12 unlike atoms that have enough within that reach, mostly with only their own and the nearest others, and DFT relaxed what the easiest of those left behind. That had no further search, so each value is an upper bound on its reaction's energy in this cell. A lone atom was taken from a modified site. Bonds and moves are net changes, since a like atom can drop into the hole. Only these products were tried.", "from_this_surface": [{"leaves_as": "ZrF₄(g)", "its_unpaired_electrons_in_r²SCAN+rVV10": 0, "energy_eV": {"r²SCAN+rVV10": 4.0, "RPBE": 0.45, "rev-vdW-DF2": 3.03, "HSE06": 2.32}, "methods_on_the_sign": "they agree", "bonds_cut": {"Zr–O": 4, "Zr–F": 6}, "its_ligands": "It had 4 of its 4 ligands already.", "atoms_tried": 12, "largest_move_of_the_rest_Å": 0.79}]}, "the_modified_layer": {"about": "All in r²SCAN+rVV10, as means over each group. For the surface's own atoms, two numbers are the values before and after the modification. Bonds are judged by distance. A back bond joins two of the starting surface's atoms, other than H and terminal groups, and counts as broken once it's 25% longer or another atom has gone into it. ICOHP (more negative for a stronger covalent bond, and not a bond energy) and the bond order ICOBI come from our DFT code's own, still provisional projection, and compare only between bonds of the same elements. Bader's charges are left out where their basins are in doubt. Löwdin's depend on the projection, and show only trends.", "added_atoms": [{"atoms": "5 F, bonded to 1 Zr", "height_over_those_Å": 1.77, "Bader_charge_e": -0.66, "Löwdin_charge_e": -0.39, "F–Zr": {"length_Å": 1.89, "range_Å": [1.87, 1.93], "ICOHP_eV": -7.04, "ICOBI": 0.91}}, {"atoms": "5 F, bonded to 2 Zr", "height_over_those_Å": 1.08, "Bader_charge_e": -0.74, "Löwdin_charge_e": -0.45, "F–Zr": {"length_Å": 2.153, "range_Å": [2.01, 2.46], "ICOHP_eV": -3.66, "ICOBI": 0.41}}, {"atoms": "4 F, bonded to 3 Zr, with at least one of those over 0.6 Å above it", "height_over_those_Å": -0.38, "Bader_charge_e": -0.8, "Löwdin_charge_e": -0.5, "F–Zr": {"length_Å": 2.304, "range_Å": [2.15, 2.5], "ICOHP_eV": -2.38, "ICOBI": 0.25}}, {"atoms": "3 F, bonded to 3 Zr", "height_over_those_Å": 0.75, "Bader_charge_e": -0.76, "Löwdin_charge_e": -0.46, "F–Zr": {"length_Å": 2.305, "range_Å": [2.08, 2.51], "ICOHP_eV": -2.45, "ICOBI": 0.27}}, {"atoms": "1 F, bonded to 3 Zr, with at least one of those over 0.6 Å above it", "height_over_those_Å": -0.23, "Bader_charge_e": -0.8, "Löwdin_charge_e": -0.49, "F–Zr": {"length_Å": 2.289, "range_Å": [2.17, 2.4], "ICOHP_eV": -2.44, "ICOBI": 0.25}}], "lowest_and_highest_added_atom_over_the_starting_top_Å": [-2.45, 1.38], "mean_distance_to_the_nearest_like_added_atom_Å": {"F": 2.52}, "the_surface's_atoms": [{"atoms": "4 Zr, bonded to 1 F of the added atoms", "rise_Å": -0.02, "Bader_charge_e": [2.68, 2.7], "change_of_Löwdin_charge_e": 0.04, "back_bonds_an_atom": {"before": 6.8, "kept": 6.0, "lost_in_the_exchange": 0.8}, "kept_back_bonds": {"to": "O", "length_Å": [2.156, 2.149], "ICOHP_eV": [-4.05, -4.12], "ICOBI": [0.523, 0.53]}}, {"atoms": "3 Zr, bonded to 2 F of the added atoms", "rise_Å": -0.05, "Bader_charge_e": [2.65, 2.71], "change_of_Löwdin_charge_e": 0.06, "back_bonds_an_atom": {"before": 6.3, "kept": 5.0, "lost_in_the_exchange": 1.3}, "kept_back_bonds": {"to": "O", "length_Å": [2.156, 2.126], "ICOHP_eV": [-4.15, -4.38], "ICOBI": [0.558, 0.576]}}, {"atoms": "2 Zr, bonded to 3 F of the added atoms", "rise_Å": 0.01, "Bader_charge_e": [2.65, 2.73], "change_of_Löwdin_charge_e": 0.07, "back_bonds_an_atom": {"before": 6.5, "kept": 4.5, "lost_in_the_exchange": 2.0}, "kept_back_bonds": {"to": "O", "length_Å": [2.181, 2.147], "ICOHP_eV": [-3.89, -4.13], "ICOBI": [0.521, 0.534]}}, {"atoms": "2 Zr, bonded to 4 F of the added atoms", "rise_Å": 0.15, "Bader_charge_e": [2.65, 2.75], "change_of_Löwdin_charge_e": 0.14, "back_bonds_an_atom": {"before": 6.5, "kept": 4.0, "lost_in_the_exchange": 2.5}, "kept_back_bonds": {"to": "O", "length_Å": [2.247, 2.167], "ICOHP_eV": [-3.31, -3.97], "ICOBI": [0.431, 0.521]}}, {"atoms": "3 Zr, bonded to 5 F of the added atoms", "rise_Å": 0.34, "Bader_charge_e": [2.65, 2.78], "change_of_Löwdin_charge_e": 0.16, "back_bonds_an_atom": {"before": 6.0, "kept": 3.3, "lost_in_the_exchange": 2.7}, "kept_back_bonds": {"to": "O", "length_Å": [2.199, 2.23], "ICOHP_eV": [-3.67, -3.45], "ICOBI": [0.479, 0.453]}}], "broken_back_bonds_in_the_cell": 0}, "levels_eV": {"about": "The edges are the highest filled and lowest empty levels on the mesh, from the vacuum over the top face. The whole slab's are often states of its untreated back. They are a thin slab's, which may be surface states, and aren't the bulk's ionisation energy or electron affinity.", "edges": {"r²SCAN+rVV10": {"before": {"whole_slab": [-6.85, -2.73]}, "after": {"whole_slab": [-9.05, -4.93]}}, "HSE06": {"before": {"whole_slab": [-7.54, -2.34]}, "after": {"whole_slab": [-9.9, -4.69]}}}, "rise_of_the_vacuum_level_over_the_held_atoms'_potential": {"r²SCAN+rVV10": 2.2, "RPBE": 2.11, "rev-vdW-DF2": 2.07, "HSE06": 2.37}}, "other_structures": {"others_that_r²SCAN+rVV10_relaxed_to_within_0.01_to_0.2_eV_a_cell": 7, "some_with_other_sites_or_bonds (which needn't be the next lowest)": [{"r²SCAN+rVV10_energy_above_this_one_eV_a_cell": 0.06, "added_atoms": "5 F bonded to 2 Zr; 4 F bonded to 1 Zr; 4 F bonded to 3 Zr, with at least one of those over 0.6 Å above it; 3 F bonded to 3 Zr; 2 F bonded to 2 Zr, with at least one of those over 0.6 Å above it. Broken bonds of the surface's own: 0."}, {"r²SCAN+rVV10_energy_above_this_one_eV_a_cell": 0.9, "added_atoms": "9 F bonded to 2 Zr; 6 F bonded to 3 Zr; 3 F bonded to 1 Zr. Broken bonds of the surface's own: 0."}]}, "structure": {"about": "Relaxed in r²SCAN+rVV10, in Cartesian Å, and without its 39 deepest atoms.", "cell": [[11.97, 0.0, 0.0], [-4.981, 11.115, 0.0], [0.0, 0.0, 28.0]], "added": ["F -0.68 11.09 12.18", "F -1.55 3.64 12.15", "F 5.03 7.46 12.14", "F 5.21 3.72 11.50", "F 2.18 4.72 11.23", "F 0.22 6.53 11.09", "F -3.09 10.75 11.04", "F 2.73 7.32 10.91", "F 8.06 3.57 10.82", "F 1.12 9.98 10.71", "F 0.34 2.60 10.71", "F 6.76 6.26 10.70", "F 4.22 5.46 9.83", "F 0.02 4.92 9.33", "F 6.40 4.03 8.99", "F 0.43 10.30 8.36", "F -0.37 2.70 8.36", "F 6.11 6.66 8.35"], "others": ["O 3.23 1.78 10.37", "Zr -0.75 11.03 10.31", "O 4.00 9.36 10.30", "Zr -1.52 3.53 10.28", "Zr 4.97 7.52 10.27", "O -2.25 5.53 10.25", "O 9.63 1.60 10.14", "O -1.54 9.05 10.05", "O 6.45 9.00 9.95", "O 5.74 1.55 9.85", "Zr 4.44 3.28 9.82", "Zr 1.93 5.84 9.69", "Zr -1.05 7.16 9.62", "Zr 5.22 10.81 9.54", "Zr -3.61 9.55 9.46", "Zr 7.64 2.06 9.40", "Zr 7.98 5.51 9.28", "Zr 1.54 1.77 9.25", "Zr 2.26 9.14 9.23", "O 0.17 0.25 9.22", "O 0.86 7.65 9.01", "O -3.24 7.49 8.90", "O 2.46 3.80 8.89", "O 8.06 0.08 8.81", "O 2.66 0.00 8.62", "O 3.39 7.43 8.61", "O 8.93 3.66 8.60", "O 4.49 2.89 7.65", "O -1.19 6.62 7.62", "O 5.15 10.31 7.60", "O -3.99 9.41 7.28", "O 7.30 2.01 7.27", "O 1.68 5.69 7.27", "O 8.05 5.62 7.12", "O 1.71 1.92 7.11", "O 2.40 9.33 7.07", "Zr 2.81 3.88 6.81", "Zr -2.84 7.57 6.76", "Zr 8.43 0.16 6.72", "O -1.54 9.15 6.63", "O 4.14 5.44 6.63", "O 9.74 1.73 6.59", "Zr 2.95 7.29 6.55", "Zr -2.69 11.02 6.52", "Zr 8.61 3.61 6.50", "Zr 6.03 6.01 6.25", "Zr 0.38 9.69 6.24", "Zr -0.30 2.29 6.23", "O -1.39 4.16 6.22", "O 4.25 0.45 6.19", "O 4.93 7.87 6.18", "Zr 5.49 2.10 6.08", "Zr -0.10 5.78 6.08", "Zr 6.21 9.47 6.05", "O 0.90 7.72 5.72", "O 0.24 0.32 5.72", "O 6.57 4.04 5.72", "O 1.03 3.90 5.51", "O 6.67 0.21 5.51", "O 7.37 7.62 5.51"]}, "run_times": ["r²SCAN+rVV10 relaxation of the starting surface in our DFT code, with other functionals' single points (108 atoms): 527 s on 16 vCPUs (AMD EPYC).", "r²SCAN+rVV10 relaxations of a gas in our DFT code, with other functionals' single points, 5 runs (2 to 5 atoms): 143 to 1,851 s each on 8 vCPUs (AMD EPYC, Intel Xeon).", "relaxations with the treatment undone, on the learned potential PET-MAD-S (1.6): 160 s on 16 vCPUs (AMD EPYC).", "HSE06 single points in our DFT code, from r²SCAN+rVV10's states, 2 runs (108 to 117 atoms): 49 to 74 s each on one H200.", "basin hopping on the learned potentials PET-MAD-XS and PET-MAD-S (1.6), 2 runs (117 atoms): 3,739 to 4,144 s each on 16 vCPUs (AMD EPYC, Intel Xeon).", "random changes to structures, with no calculation: 7 s on 4 vCPUs (AMD EPYC).", "relaxations with a learned potential, and not DFT, 5 runs (117 atoms): 1 to 24 s each on one shared H100.", "r²SCAN+rVV10 relaxations of a coverage's candidates in our DFT code, with other functionals' single points (117 atoms): 3,032 s on 16 vCPUs (AMD EPYC).", "r²SCAN+rVV10 relaxations of the surfaces that products leave behind, in our DFT code, with other functionals' single points (112 atoms): 1,111 s on 16 vCPUs (Intel Xeon)."]}